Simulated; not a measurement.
{"formula": "C11H18CdO10", "space_group": "P-1", "property": "effective masses", "method": {"name": "r²SCAN+rVV10 without spin–orbit coupling or phonons, as the bare bands' conductivity masses, averaged over each edge's carriers at 300 K", "program": "The DFT code and BoltzTraP2 26.3.1"}, "notes": ["A carrier's mass is the harmonic mean over directions.", "The distance to the next band is the least at one k-point, among the states within 0.1 eV of the edge.", "A density-of-states mass gives the effective density of states at 300 K, and can lie under the conductivity mass where a band isn't parabolic.", "Values are capped at 50 mₑ. A heavier mass is only rough, and the interpolation's noise can make it far too light.", "Coordinates of k are in the reciprocal axes of the conventional cell.", "The remaining notes are on the crystal's structure and ground state.", "The gap in r²SCAN+rVV10 is typically 20 to 30% too narrow, by our tests."], "caution": "Some of these results are doubtful; see the notes after them.", "structure": {"cell": {"a": 7.279, "b": 8.58, "c": 11.464, "alpha": 86.57, "beta": 86.63, "gamma": 88.56}, "sites": [["Cd", "2i", 0.2523, 0.2492, 0.4831], ["H", "2i", 0.0797, 0.715, 0.6478], ["H", "2i", 0.0483, 0.8935, 0.6134], ["H", "2i", 0.0301, 0.8144, 0.131], ["H", "2i", 0.0906, 0.3306, 0.1688], ["H", "2i", 0.1313, 0.5897, 0.9769], ["H", "2i", 0.2194, 0.5558, 0.5464], ["H", "2i", 0.2064, 0.4642, 0.7208], ["H", "2i", 0.1356, 0.5796, 0.4225], ["H", "2i", 0.2242, 0.8432, 0.2147], ["H", "2i", 0.2405, 0.9075, 0.0018], ["H", "2i", 0.2709, 0.5702, 0.0976], ["H", "2i", 0.2765, 0.8641, 0.7986], ["H", "2i", 0.3577, 0.5996, 0.7077], ["H", "2i", 0.3727, 0.5829, 0.953], ["H", "2i", 0.42, 0.3471, 0.8435], ["H", "2i", 0.4171, 0.661, 0.4179], ["H", "2i", 0.4733, 0.8309, 0.8832], ["H", "2i", 0.4693, 0.8329, 0.3709], ["C", "2i", 0.0343, 0.1757, 0.687], ["C", "2i", 0.0793, 0.8762, 0.2038], ["C", "2i", 0.1544, 0.1123, 0.0934], ["C", "2i", 0.1584, 0.2743, 0.0953], ["C", "2i", 0.2435, 0.0332, 0.0025], ["C", "2i", 0.2532, 0.3612, 1.0056], ["C", "2i", 0.2581, 0.5354, 0.0084], ["C", "2i", 0.3369, 0.122, 0.913], ["C", "2i", 0.3424, 0.2843, 0.9142], ["C", "2i", 0.4192, 0.8978, 0.8078], ["C", "2i", 0.4649, 0.1431, 0.2999], ["O", "2i", 0.0219, 0.7875, 0.5913], ["O", "2i", 0.0343, 0.3203, 0.6593], ["O", "2i", 0.0582, 0.0397, 0.1853], ["O", "2i", 0.1253, 0.0769, 0.6293], ["O", "2i", 0.2279, 0.5739, 0.7014], ["O", "2i", 0.2362, 0.5275, 0.4644], ["O", "2i", 0.3891, 0.0397, 0.3665], ["O", "2i", 0.4293, 0.06, 0.82], ["O", "2i", 0.4482, 0.2878, 0.3175], ["O", "2i", 0.4802, 0.2722, 0.6098]], "relaxed_in": "r²SCAN+rVV10", "starting_structure": "a measured one from the Crystallography Open Database"}, "values": {"electron_mass_mₑ": 3.8, "electron_masses_by_direction_mₑ": {"at 12° from the normal to the bc plane": 1.7, "at 12° from b": 5.2, "normal to the ab plane": "over 50"}, "electron_density_of_states_mass_mₑ": 3.9, "effective_density_of_conduction_states_at_300_K_per_cm3": 1.9e+20, "conduction_bottom_at": "zone-boundary point k = (0, 0.5, 0)", "distance_to_the_next_conduction_band_eV": 0.05, "hole_mass_mₑ": 33, "hole_masses_by_direction_mₑ": {"at 15° from the normal to the bc plane": 14, "at 14° from b": 48, "normal to the ab plane": "over 50"}, "hole_density_of_states_mass_mₑ": 15, "effective_density_of_valence_states_at_300_K_per_cm3": 1.4e+21, "valence_top_at": "zone-boundary point k = (0.5, 0, 0)", "distance_to_the_next_valence_band_eV": 0.01}, "ground_state": {"method": "r²SCAN+rVV10", "program": "dft", "energy_above_hull_meV_per_atom": 139, "magnetic_order": "none"}, "notes_on_the_results": {"notes": ["Electrons, whose edge lies at the zone-boundary point k = (0, 0.5, 0): 1.68 mₑ at 12° from the normal to the bc plane, 5.24 at 12° from b and 80 normal to the ab plane, with a harmonic mean of 3.75. Their density-of-states mass, with all bands and valleys, is 3.92 mₑ. At the edge's own wavevector, the next band lies 0.26 eV higher. Among the states within 0.1 eV of the edge, that vertical distance falls to about 0.05 eV.", "Holes, whose edge lies at the zone-boundary point k = (0.5, 0, 0): 14.2 mₑ at 15° from the normal to the bc plane, 47.7 at 14° from b and 6200 normal to the ab plane, with a harmonic mean of 32.8. Their density-of-states mass, with all bands and valleys, is 14.9 mₑ. At the edge's own wavevector, the next band lies 0.07 eV lower. Among the states within 0.1 eV of the edge, that vertical distance falls to about 0.01 eV.", "The remaining notes are on the crystal's structure and ground state.", "Its volume ends 6% smaller than in the measured structure from which it began. The calculation leaves out thermal and zero-point expansion."], "on_the_method": {"known_error": "We have no test on bands as narrow as its electrons' and holes', whose masses depend strongly on the functional, and whose real carriers often hop as small polarons."}}, "run_times": {"this_property": ["r²SCAN+rVV10 single point with band energies, 6 runs (80 atoms, 18 k-points): from 15 s (bands at 1 k-point) to 2.1 min (bands at 320 k-points) on 16 vCPUs (AMD EPYC), summing to 6.7 min.", "BoltzTraP2, band interpolation and Boltzmann transport (80 atoms, 6 bands, 358 irreducible k-points): 5 s on 4 vCPUs (AMD EPYC).", "Together these used 1.8 vCPU-hours."]}}